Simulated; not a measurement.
{"formula": "Sr3ZnPdO6", "space_group": "R-3c", "property": "point defect", "of": {"defect": "Li on Zn's site"}, "method": {"name": "HSE06 supercell at one k-point, with the atoms held where r²SCAN left them after a search in PBEsol, and corrected for its size", "program": "VASP 6.6.1, with our DFT code for the band gap and the permittivities, and pydefect 0.10.1 for the correction", "known_error": "Only two deep acceptors' levels were checked, which were 0.06 and 0.13 eV deeper than measured; it binds localised holes less deeply than our study in r²SCAN, by up to 2 eV in the widest gaps."}, "notes": ["Charges from +1 to −1 were calculated, in a supercell of 66 atoms whose images lie 9.6 Å apart. There, at one mean-value k-point, away from Γ, VASP relaxed nine defect structures with PBEsol, and then, with r²SCAN, the best at each charge that the defect held. A relaxation stops, often at its first step in the second functional, once it is predicted to gain under 4 meV more in the first or 8 meV in the second, and that gain is counted. One that runs out of steps may have up to 50 meV left. The size correction (after Kumagai and Oba) uses a static permittivity of 13.1 to 14.1 by axis.", "This Li has no valence electron left to give once the defect's charge is −1, so at +1 the further holes are on the host's atoms. Only the nearest neighbours are listed, so longer bonds may be left out.", "The remaining notes are on the crystal's structure and ground state.", "The gap of an oxide of Zn, Cd, In or tetravalent Sn in r²SCAN is often half the real one."], "caution": "Some of these results are doubtful; see the notes after them.", "values": {"host_band_gap_eV": 3.83, "stable_charges": [1, 0, -1], "further_charges_may_be_stable": true, "transition_levels": [{"charges": "+1/0", "above_valence_band_eV": 0.41, "below_conduction_band_eV": 3.42}, {"charges": "0/-1", "above_valence_band_eV": 0.46, "below_conduction_band_eV": 3.36}]}, "structure": {"cell": {"a": 9.607, "c": 11.12}, "sites": [["Sr", "18e", 0.3658, 0, 0.25], ["Zn", "6a", 0, 0, 0.25], ["Pd", "6b", 0, 0, 0], ["O", "36f", 0.0211, 0.1731, 0.3871]], "relaxed_in": "r²SCAN", "starting_structure": "a guess, made by putting other elements into another crystal's structure, and relaxing or resizing it with learned potentials"}, "ground_state": {"method": "r²SCAN", "program": "our DFT code", "energy_above_hull_meV_per_atom": 0, "magnetic_order": "none"}, "notes_on_the_results": {"notes": ["VASP then ran HSE06 on three of the defect's structures and on the perfect cell, with the atoms held. Those are the states that were stable in r²SCAN or might become so, and the hybrid hasn't tested any other charge. The valence-band top is the perfect cell's highest level, moved by r²SCAN's step from its k-point to the true top, and the gap of 3.8 eV is HSE06's by our DFT code.", "As the Fermi level rises through the gap, the defect's charge goes from +1 to 0, then −1. (+1/0) lies 0.41 eV above the valence-band top and 3.42 eV below the conduction-band bottom. (0/−1) lies 0.46 eV above the valence-band top and 3.36 eV below the conduction-band bottom.", "Counting from the valence-band top, the study from r²SCAN's energies, in the same gap, has (0/−1) at 0.73 eV. That study's energy at a charge of 0 isn't plain r²SCAN's, whose self-interaction tends to spread a carrier. The trapped hole's energy is taken from its orbital, as calculated in the same structure without that carrier.", "At a charge of −1, it has 6 O at 2.21 to 2.32 Å, where Zn had 6 O at 2.19 Å. At a charge of 0, with one unpaired electron and 67% of the atoms' spin on one O and one Pd, it has 6 O at 2.15 to 2.42 Å, where Zn had 6 O at 2.19 Å. At a charge of +1, it has 6 O at 1.94 to 2.35 Å, where Zn had 6 O at 2.19 Å, and lies 0.3 Å off the site, and 2 O atoms have moved 0.7 Å towards the defect's site, and two O have formed a bond of 1.49 Å.", "At a charge of +1, HSE06 leaves a force of 0.9 eV/Å, net of any in the perfect cell, on an atom, so that state might gain up to some tenths of an eV by relaxing. With self-interaction taken out, the study in r²SCAN traps a hole 0.73 eV from the valence-band top, at a charge of 0. Methods can differ by half an eV or more on such a carrier, even on one structure.", "No starting structure put a second hole into the first one's distortion, so a state with two may lie lower than any here, which would deepen its level or add one.", "The charge 0 is stable by only 0.03 eV, which is within this method's error, so it may not be stable at all. In the study in r²SCAN, the last hole at a charge of +1 is bound hardly more deeply, if at all, than one that traps itself in the perfect crystal, which gains perhaps 0.23 eV with its self-interaction avoided. So it may belong or pass to the host, and that charge may not be stable. In such a compound of Pd, HSE06's gap may be too wide as well as too narrow, and the levels' depths err with it."]}, "run_times": {"this_property": ["Our DFT code, r²SCAN single point (22 atoms, 32 k-points): 18 s on 4 vCPUs (Intel Xeon).", "Our DFT code, HSE06 single point with band energies (22 atoms, 32 k-points, bands at 1 k-point): 82 s on 16 vCPUs (Intel Xeon).", "Our DFT code, r²SCAN single point with band energies (22 atoms, 80 k-points, bands at 4 k-points): 24 s on 4 vCPUs (Intel Xeon).", "Our DFT code, r²SCAN DFPT Γ-point phonons, permittivity and Born charges with their ground state (22 atoms, 54 k-points, further k-points of its own for the field's response): 45 s on 16 vCPUs (AMD EPYC).", "pydefect, finite-size charge corrections, 14 runs: 2 to 4 s each on 4 vCPUs, summing to 34 s.", "Its runs, timed or not, include those on the perfect crystal, and the semilocal search for the defect's structures."]}}